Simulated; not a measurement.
{"formula": "AgCdAsTe3", "space_group": "Cc", "property": "Bader charges", "method": {"name": "r²SCAN+rVV10, with Bader's analysis of the density", "program": "our DFT code", "known_error": "In our tests on over 100 crystals, our DFT code's and VASP's mean charges of an element differed by 0.01 e in the median, and by about 0.3 e at most, in perchlorates, where our DFT code's match a calculation with all the electrons."}, "notes": ["Sites are numbered by element in the order of the structure's list, and are given only where an element's atoms differ by 0.05 e or more.", "A Bader charge is not an oxidation state: in a salt it's usually smaller, and in an alloy it also counts how the atoms share the space.", "Our own script averages the atoms' charges, and gives any maximum of the density on a bond between two like atoms of a non-metal or metalloid to those atoms.", "The values leave out spin–orbit coupling.", "The remaining notes are on the crystal's structure and ground state.", "r²SCAN+rVV10 puts Cu's and Ag's filled d levels too high, so such a compound's gap is typically 0.6 to 1.1 eV too narrow, and can close."], "structure": {"cell": {"a": 7.493, "b": 12.527, "c": 8.391, "beta": 116.32}, "sites": [["Ag", "4a", 0, 0.0191, 0], ["Cd", "4a", 0.0373, 0.3125, 0.551], ["As", "4a", 0.5005, 0.151, 0.523], ["Te", "4a", 0.3912, 0.3696, 0.1841], ["Te", "4a", 0.4161, 0.0094, 0.178], ["Te", "4a", 0.4628, 0.3016, 0.7314]], "relaxed_in": "r²SCAN+rVV10", "starting_structure": "a calculated one from the Open Quantum Materials Database"}, "values": {"mean_charges_e": {"Ag": 0.16, "Cd": 0.59, "As": 0.1, "Te": -0.28}, "charges_of_unlike_sites_e": {"Te1": -0.27, "Te2": -0.26, "Te3": -0.33}, "mean_basin_volumes_Å3": {"Ag": 23.2, "Cd": 23.2, "As": 23.9, "Te": 35.4}}, "ground_state": {"method": "r²SCAN+rVV10", "program": "our DFT code", "energy_above_hull_meV_per_atom": 31, "magnetic_order": "none"}, "run_times": {"this_property": ["Our DFT code, r²SCAN+rVV10 single point with Bader charges (12 atoms, 5×5×5 k-mesh): 14 s on 16 vCPUs (AMD EPYC)."]}}